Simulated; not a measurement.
{"formula": "Sc3Ni3In", "space_group": "Cmcm", "property": "relaxed structure and formation energy", "method": {"name": "r²SCAN", "program": "dft", "known_error": "On alloys and other crystals with few anions or none in our tests, it missed measured formation enthalpies by 0.05 eV per atom and volumes by 1.5% on average. Its competing phases and elements may have used any of our builds. Put on one zero, their energies agreed within 0.13 meV per atom in nine of ten, but about one magnetic run in fifty ended in another state."}, "notes": ["The hull is built from a list of measured and predicted phases of these elements, in the same method. Most of those were relaxed by a learned potential and then loosely by DFT, which in a few left the potential's cell as it was.", "In our tests the cohesive energies of 22 transition metals missed by 0.4 eV per atom on average, and a compound carries its elements' errors in proportion.", "The states at the Fermi level are averaged over about 0.1 eV.", "A label such as Sc1 counts that element's sites, in the structure's order.", "The formation energy is relative to hcp Sc (ferromagnetic in r²SCAN, unlike the real metal; the moments lower that metal by about 40 meV per Sc atom), ferromagnetic fcc Ni and tetragonal In.", "Our list of phases has no other structure of this formula, so none was compared."], "structure": {"cell": {"a": 4.233, "b": 9.114, "c": 12.342}, "sites": [["Sc", "4c", 0, 0.0274, 0.25], ["Sc", "8f", 0, 0.3072, 0.1084], ["Ni", "4c", 0, 0.7476, 0.25], ["Ni", "8f", 0, 0.398, 0.5976], ["In", "4a", 0, 0, 0]], "relaxed_in": "r²SCAN", "before_relaxation": {"source": "a guess, made by putting other elements into a known structure and scaling its cell", "space_group": "Cmcm", "cell": {"a": 4.143, "b": 9.392, "c": 12.534}, "sites": [["Sc", "4c", 0, 0.018, 0.25], ["Sc", "8f", 0, 0.2984, 0.1066], ["Ni", "4c", 0, 0.7343, 0.25], ["Ni", "8f", 0, 0.4123, 0.5907], ["In", "4a", 0, 0, 0]]}}, "values": {"formation_energy_eV_per_atom": -0.454, "energy_above_hull_meV_per_atom": 70, "cohesive_energy_eV_per_atom": 4.52, "band_gap_eV": 0.0, "states_at_fermi_level_per_eV_per_atom": 0.61, "unenhanced_sommerfeld_coefficient_mJ_per_K2_per_mol_of_atoms": 1.43, "density_g_per_cm3": 5.94, "volume_Å3_per_atom": 17.01, "magnetic_order": "none", "dimensions_of_bonding": 3, "is_polar": false, "nearest_neighbours_Å": {"Ni–Ni": 2.3, "Sc–Ni": 2.55, "Ni–In": 2.61}, "neighbours": {"Sc1": "7 Ni (1 at 2.55, 4 at 2.91 and 2 at 2.92 Å), 6 Sc (2 at 3.09 and 4 at 3.40 Å) and 2 In at 3.10 Å", "Sc2": "6 Ni at 2.67 to 2.83 Å, 3 In (2 at 3.06 and 1 at 3.10 Å) and 6 Sc at 3.09 to 3.57 Å", "Ni1": "2 Ni at 2.30 Å (110° apart) and 7 Sc (1 at 2.55, 4 at 2.80 and 2 at 2.92 Å)", "Ni2": "1 Ni at 2.30 Å, 2 In at 2.61 Å and 6 Sc at 2.67 to 2.91 Å", "In": "4 Ni at 2.61 Å and 8 Sc (4 at 3.06 and 4 at 3.10 Å)"}, "lowest_mixture_of_other_formulas": [{"formula": "Sc5Ni2In4", "space_group": "Pbam", "share_of_atoms": 0.393, "formation_energy_eV_per_atom": -0.594, "structure_is_from": "the Materials Project"}, {"formula": "ScNi2", "space_group": "Fd-3m", "share_of_atoms": 0.321, "formation_energy_eV_per_atom": -0.488, "structure_is_from": "the Materials Project"}, {"formula": "ScNi", "space_group": "Pm-3m", "share_of_atoms": 0.286, "formation_energy_eV_per_atom": -0.466, "structure_is_from": "the Materials Project"}], "energy_above_that_mixture_meV_per_atom": 70}, "notes_on_the_results": {"notes": ["DFT reaches this structure both by itself and after a learned potential has taken the relaxation's first steps. No distortion of lower symmetry was looked for, except any that an order of spins or orbitals brings, so the crystal may be unstable against one.", "No lower state came from starting with parallel or opposed spins."]}, "run_times": {"relaxation_and_ground_state": ["The learned potential PET-OMat, first guess at the structure, which DFT may not use (14 atoms): 9 s on 4 vCPUs (AMD EPYC).", "r²SCAN single point, 3 runs (14 atoms): from 23 s to 29 s (both of those: 40 k-points, spin-polarised) on 4 vCPUs (Intel Xeon), summing to 76 s.", "r²SCAN single point, 9 runs: from 16 s (14 atoms, 180 k-points, spin-polarised, light settings) to 36 s (28 atoms, 90 k-points, spin-polarised, light settings) on 16 vCPUs (Intel Xeon), summing to 3.7 min.", "r²SCAN relaxation, 2 runs (14 atoms, 5 steps): 9 s (160 k-points) and 19 s (80 k-points) on 16 vCPUs.", "r²SCAN single point with band energies (14 atoms, 240 k-points, bands at 177 k-points): 26 s on 16 vCPUs (Intel Xeon).", "Together these used 79 vCPU-minutes."]}}